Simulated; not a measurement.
{"formula": "EuPdZn", "space_group": "Pnma", "property": "electric field gradients and quadrupole couplings", "method": {"name": "r²SCAN", "program": "our DFT code", "known_error": "In our tests on 74 crystals, none a known magnet or with a U, 83 quadrupole couplings lay typically 10% from the measured ones, but small ones can be far off, and in four salts with nearly degenerate d orbitals Fe's Mössbauer splittings were mostly 1.6 to 3 times too large."}, "notes": ["The gradients are for atoms at rest. Vzz is the tensor's principal value of largest size. A coupling is the size of eQVzz/h, for the isotope's tabulated quadrupole moment Q (Stone, IAEA, INDC(NDS)-0833, 2021).", "Spin–orbit coupling is left out, which can move the gradients at and beside Eu. In our tests it moved some heavy elements' by next to nothing, and Bi's in Bi₂Se₃ by over half.", "The gradient at Pd is what is left of large parts that cancel. In our repeats of gradients over 0.3 × 10²¹ V/m² that passed our other checks, our DFT code's and VASP's sizes differed by over a quarter at 3 of 36 sites of Pd and 12 of 55 of Pt.", "We haven't compared a gradient at Eu with measurement, so the known error doesn't cover it.", "The gradients are those of the magnetic state, whose order, uneven filling of the orbitals or slight distortion can give a site a gradient or an asymmetry that the structure's symmetry forbids. Where it makes a site's atoms differ, the largest is given. An NQR line leaves out the hyperfine field of that order, which would split it.", "The remaining notes are on the crystal's structure and ground state.", "r²SCAN puts Eu's filled 4f levels too high, which narrows the gap of a compound of divalent Eu or closes it, and its volume can be 5% too small.", "r²SCAN can choose the wrong magnetic order in a metal."], "caution": "Some of these results are doubtful; see the notes after them.", "values": {"sites": {"Eu": {"Vzz_1e21_V_per_m2": 3.0, "asymmetry": 0.82, "isotope": "151Eu", "quadrupole_coupling_size_MHz": 65.4, "highest_NQR_line_MHz": 17.8}, "Pd": {"Vzz_1e21_V_per_m2": 6.46, "asymmetry": 0.6, "isotope": "105Pd", "quadrupole_coupling_size_MHz": 103, "highest_NQR_line_MHz": 29.1}, "Zn": {"Vzz_1e21_V_per_m2": 2.53, "asymmetry": 0.37, "Vzz_axis": "at 77° to its shortest bond (to Pd)", "isotope": "67Zn", "quadrupole_coupling_size_MHz": 7.47, "highest_NQR_line_MHz": 2.18}}}, "structure": {"cell": {"a": 7.238, "b": 4.476, "c": 7.76}, "sites": [["Eu", "4c", 0.0123, 0.25, 0.1955], ["Pd", "4c", 0.296, 0.25, 0.9015], ["Zn", "4c", 0.1694, 0.25, 0.5787]], "relaxed_in": "r²SCAN", "starting_structure": "a calculated one from the Materials Project"}, "ground_state": {"method": "r²SCAN", "program": "our DFT code", "energy_above_hull_meV_per_atom": 0, "magnetic_order": "ferromagnetic"}, "notes_on_the_results": {"notes": ["At Eu and Pd, a coarser mesh of k-points may change the gradient by up to a quarter, or by 0.04 × 10²¹ V/m² where it is small.", "Where the asymmetry is near 1, Vzz's sign and axis say little.", "The remaining notes are on the crystal's structure and ground state.", "Learned potentials relaxed some other structures of this formula and put them higher, and DFT didn't calculate them, so one may still be lower."]}, "run_times": {"this_property": ["Our DFT code, r²SCAN single point with electric field gradients, 2 runs (12 atoms, spin-polarised): 59 s (360 k-points) and 2.0 min (720 k-points) on 16 vCPUs (AMD EPYC)."]}}